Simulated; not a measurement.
{"material": "amorphous Sn₈₀Zn₂₀ oxide", "nominal_atomic_percent": {"O": 64.29, "Sn": 28.57, "Zn": 7.14}, "how_its_cells_were_made": "The learned potential PET-MAD-S 1.6 cooled 6 melts of about 98 atoms (starting temperature 3100 to 4100 K) at 76 to 210 K/ps, with its pressure corrected to DFT's, to 45% of their starting temperature, and then to 300 K in a few ps. VASP, in r²SCAN+rVV10 without spin, then relaxed each glass's atoms and volume at 0 K. Springs kept the hot anions from pairing. So fast a quench leaves more disorder than a real glass has, and the composition may really crystallise or unmix.", "cell": "Number 1 of 6. One cell's values scatter about the glass's.", "atoms_in_the_cell": {"O": 65, "Sn": 29, "Zn": 7}, "structure": {"method": "A learned potential's quench, last relaxed in r²SCAN+rVV10 by our DFT code.", "cubic_cell_side_angstrom": 10.879, "positions_angstrom": {"O": [[1.24, 5.79, 8.03], [3.63, 9.04, 2.15], [7.03, 5.08, 4.57], [5.93, 8.84, 7.96], [8.35, 0.62, 5.87], [1.8, 3.03, 6.3], [4.25, 2.98, 7.29], [9.4, 3.89, 1.87], [9.32, 4.85, 8.84], [8.88, 3.03, 4.52], [5.51, 5.27, 8.79], [0.6, 4.7, 3.8], [9.0, 0.74, 2.24], [3.09, 4.46, 9.67], [6.87, 7.38, 9.89], [4.43, 3.31, 1.06], [9.12, 6.9, 3.88], [2.39, 0.66, 10.73], [7.43, 1.85, 8.13], [5.67, 6.91, 5.99], [8.27, 9.93, 8.54], [10.52, 7.43, 9.42], [7.28, 0.5, 10.57], [1.72, 7.54, 4.99], [10.44, 10.2, 4.81], [9.85, 2.9, 6.9], [3.65, 7.41, 8.9], [6.63, 9.01, 0.97], [10.49, 5.41, 5.98], [1.75, 9.29, 8.52], [4.92, 0.08, 6.85], [3.59, 5.27, 6.3], [1.83, 10.87, 6.0], [10.52, 8.15, 6.74], [0.31, 1.94, 4.03], [2.55, 5.26, 1.72], [4.87, 0.76, 1.66], [9.63, 2.52, 10.11], [5.74, 10.59, 3.93], [3.31, 1.25, 4.36], [4.67, 6.57, 0.98], [6.75, 4.09, 6.94], [7.73, 9.04, 5.64], [6.21, 1.89, 5.29], [8.11, 6.74, 6.99], [1.23, 10.38, 2.35], [9.55, 8.79, 1.14], [6.52, 7.63, 3.16], [8.61, 6.23, 0.68], [4.63, 3.64, 3.87], [4.85, 2.07, 9.79], [0.67, 7.05, 2.47], [1.65, 7.73, 0.26], [1.48, 2.56, 8.99], [3.89, 6.52, 3.55], [6.78, 2.4, 2.46], [10.52, 0.02, 10.37], [4.69, 9.91, 10.02], [10.42, 0.4, 7.85], [3.0, 0.53, 8.2], [0.07, 5.19, 0.23], [7.06, 3.52, 10.45], [3.45, 8.71, 6.41], [6.54, 5.09, 1.88], [1.51, 2.64, 1.23]], "Sn": [[2.92, 2.65, 10.67], [3.98, 9.53, 8.18], [0.74, 4.27, 1.87], [9.98, 6.37, 7.72], [0.08, 6.64, 4.39], [8.86, 0.85, 9.31], [6.37, 6.86, 7.96], [7.93, 2.63, 6.29], [7.82, 4.03, 3.09], [6.67, 9.46, 9.88], [1.21, 0.4, 9.09], [5.96, 3.28, 8.61], [10.46, 7.17, 0.63], [6.09, 1.97, 0.56], [10.35, 10.54, 1.44], [8.93, 4.33, 10.77], [6.8, 7.03, 1.18], [5.13, 1.65, 3.5], [2.61, 4.23, 7.72], [3.32, 1.37, 6.41], [0.05, 3.45, 5.32], [9.44, 9.87, 6.61], [1.69, 7.4, 9.19], [3.67, 7.02, 5.45], [1.35, 0.28, 4.13], [7.42, 7.07, 4.88], [6.49, 10.65, 5.73], [4.51, 4.88, 2.31], [2.71, 7.31, 1.97]], "Zn": [[3.59, 10.37, 0.76], [1.45, 8.99, 6.39], [5.55, 9.27, 2.59], [10.62, 3.31, 8.62], [4.28, 5.96, 10.1], [5.31, 4.33, 5.6], [9.33, 0.93, 4.05]]}}, "density": {"method": "The volume that VASP's r²SCAN+rVV10 gave after the learned potential's quench.", "known_error": "It was 4% from the measured density (root mean square) in 45 oxide glasses and dense films.", "g_per_cm3": 6.37}, "thermal_conductivity": {"method": "Calculated by the harmonic theory of Allen and Feldman, in r²SCAN+rVV10 without spin, by our plane-wave PAW DFT code. That relaxed the cell's atoms again at its volume, to 0.003 eV/Å, and found its force constants by perturbation theory, at 500 eV and Γ. They were interpolated to 4×4×4 wavevectors, with the long-ranged forces of the Born charges. A mode's diffusivity sums its couplings to the others by the heat flux, and we gave that sum's delta function a Gaussian's standard deviation of 1 meV, which is four spacings of the lower half of the modes. The modes have Bose–Einstein statistics, and the structure is frozen at every temperature. Anharmonicity, the long free paths of sound waves, any electrons' heat and a film's interfaces are left out.", "known_error": "It usually reads low, and it failed its check on films. For about 55 bulk oxide glasses at room temperature, it gave a median 0.8 of the measured value, and 0.65 to 1.1 for eight in ten. About a quarter of those were measured as diffusivities, which we multiplied by our own heat capacities. For 19 oxide and nitride films the median was 0.8 too, but that range was 0.5 to 1.6, and it predicted the changes between one laboratory's films no better than assuming none. In–Zn and In–Ga–Zn oxides read 0.45 to 0.75, and no oxide of Hf or Zr could be checked. Other temperatures are nearly unchecked, and the cold values can be much lower still, as Si₃N₄'s was at 100 K.", "at_300_k_w_per_m_k": 0.783, "along_x_y_and_z_at_300_k_w_per_m_k": [0.811, 0.74, 0.797], "by_temperature_w_per_m_k": {"100 K": 0.427, "150 K": 0.568, "200 K": 0.665, "250 K": 0.734, "300 K": 0.783, "400 K": 0.843, "500 K": 0.876, "600 K": 0.896}}, "dielectric_response": {"method": "Perturbation theory in r²SCAN+rVV10 by our DFT code, on a shifted 2×2×2 mesh, with the ions' part from the harmonic modes at Γ. One soft mode can dominate that part in a cell.", "known_error": "These weren't themselves checked against measurements. In 356 oxide cells both constants were a median 2% above those of a method in VASP, whose static constant erred by about 25% against measured oxides. That one was 1.6 to 1.8 times too high for five of nine films with much La or Zr, and only 0.4 to 0.6 of the four highest measured constants, those of Nb₂O₅, SrTa₂O₆, LaLuO₃ and a bismuth borate.", "electronic_dielectric_constant": 4.29, "static_dielectric_constant": 12.8, "mean_born_charges_e": {"O": -2.06, "Sn": 4.09, "Zn": 2.2}}, "notes_on_the_results": {"remarks": ["1 of the 6 melts showed Bragg peaks at first, and ended amorphous only when cooled again, faster."]}, "run_times": ["r²SCAN+rVV10 relaxation, perturbation theory with a field and Allen–Feldman sums in our DFT code (101 atoms): 861 s on 16 vCPUs (AMD EPYC)."]}